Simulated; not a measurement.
{"formula": "InSe3", "space_group": "P1", "property": "second-order optical susceptibility", "method": {"name": "r²SCAN perturbation theory to third order, for the electrons at low frequency with the ions held, on the structure from r²SCAN+rVV10", "program": "The DFT code, with our own scripts for the figures over directions", "known_error": "In our tests on CdTe, ZnGeP₂, GaAs and ZnO, whose gaps in r²SCAN are under 1.5 eV, the largest entries were 1.2, 1.2, 1.35 and 3.2 times those measured with infrared light (ZnO's by Zu et al., arXiv:2304.14532), and a smaller entry was far rougher."}, "notes": ["The response has local fields but no excitons, and keeps r²SCAN's own gap, which is about 1.0 eV on its k-mesh, though a mesh can miss the band edges.", "d is half of χ⁽²⁾, in Voigt's notation with x along a and y in the plane of a and b. Symmetry, and Kleinman's at low frequency, gives the entries that aren't listed, and all change sign in the inverted crystal.", "A powder's d is Kurtz and Perry's root mean square over orientations, which ignores phase matching. The largest d is a size, without its sign."], "caution": "The crystal's structure or ground state is in some doubt; see the notes after the results.", "values": {"powder_d_pm_per_V": 70.0, "largest_d_with_pump_and_harmonic_polarised_alike_pm_per_V": 113, "light_polarised_for_that_d": "at θ = 87° from z and φ = −173° from x", "d_pm_per_V": {"d11": -108, "d22": 91.6, "d13": 44.3, "d12": 44.3, "d33": 40.8, "d16": -23.5, "d23": -18.8, "d14": 18.1, "d31": 7.57, "d32": -0.17}, "refractive_indices_for_light_polarised": {"at θ = 63° from z and φ = 119° from x": 2.73, "at θ = 82° from z and φ = −147° from x": 2.889, "at θ = 28° from z and φ = −42° from x": 3.132}, "miller_ratio_pm_per_V": 0.164}, "structure": {"cell": {"a": 4.102, "b": 7.622, "c": 8.078, "alpha": 67.22, "beta": 84, "gamma": 81}, "sites": [["In", "1a", 0, 0, 0], ["In", "1a", 0.4339, 0.4613, 0.7293], ["Se", "1a", 0.2597, 0.8247, 0.5396], ["Se", "1a", 0.4144, 0.5359, 0.2465], ["Se", "1a", 0.4706, 0.2672, 0.5252], ["Se", "1a", 0.5559, 0.9015, 0.8641], ["Se", "1a", 0.9059, 0.3609, 0.9621], ["Se", "1a", 0.9793, 0.7258, 0.347]], "relaxed_in": "r²SCAN+rVV10", "starting_structure": "a calculated one from the Alexandria database"}, "ground_state": {"method": "r²SCAN+rVV10", "program": "dft", "energy_above_hull_meV_per_atom": 85, "magnetic_order": "none"}, "notes_on_the_results": {"notes": ["Miller's ratio is the powder's d over the cube of the mean linear susceptibility. The run bounds its own numerical error at 0.08 pm/V in an entry of d.", "The remaining notes are on the crystal's structure and ground state.", "Another structure of this formula, one from Alexandria in space group P1 too but with its atoms arranged differently, lies 22 meV per atom below the crystal.", "At its size, the gap in r²SCAN+rVV10 is typically 20 to 40% too narrow, by our tests, and can be under half the real one."]}, "run_times": {"this_property": ["r²SCAN DFPT Raman tensors and χ⁽²⁾ with their ground state (8 atoms, 54 k-points, 432-point k-mesh for the density and further k-points of its own for the field's response): 20 min on 16 vCPUs (AMD EPYC)."]}}